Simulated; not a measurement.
{"formula": "La2SnI8", "space_group": "C2/m", "property": "Mössbauer parameters", "of": {"nucleus": "119Sn"}, "method": {"name": "r²SCAN+rVV10", "program": "dft", "known_error": "In our tests its isomer shifts missed 27 measured ones by 0.12 mm/s on average, and its splittings were typically a quarter off, and too large for tin(II)."}, "notes": ["The parameters are for atoms at rest. Velocities are for the γ ray of 23.87 keV. The splitting has the sign of eQVzz, for the excited level's tabulated quadrupole moment Q of −132 mb (Stone, IAEA, INDC(NDS)-0833, 2021).", "The isomer shift is against CaSnO₃ or SnO₂, from the density at the nucleus by a straight line that is fitted to the measured shifts of 27 sites. How well it ranks similar crystals hasn't been tested.", "Spin–orbit coupling is left out, which can move the gradients at and beside Sn and I. In our tests it moved some heavy elements' by next to nothing, and Bi's in Bi₂Se₃ by over half.", "The remaining notes are on the crystal's structure and ground state.", "The gap of a halide in r²SCAN+rVV10 is typically 25 to 35% too narrow, by our tests.", "With spin–orbit coupling a gap in r²SCAN+rVV10 is usually too narrow, so it needn't be nearer the real one than the gap without."], "values": {"sites": {"Sn": {"isomer_shift_mm_per_s": 4.03, "quadrupole_splitting_mm_per_s": -0.39, "Vzz_1e21_V_per_m2": 4.73, "asymmetry": 0.14, "Vzz_axis": "at 84° to its shortest bond (to I)"}}}, "structure": {"cell": {"a": 23.731, "b": 4.453, "c": 8.511, "beta": 93.34}, "sites": [["La", "4i", 0.3417, 0, 0.6743], ["Sn", "2a", 0, 0, 0], ["I", "4i", 0.1092, 0, 0.5454], ["I", "4i", 0.1343, 0, 0.034], ["I", "4i", 0.2613, 0, 0.312], ["I", "4i", 0.4851, 0, 0.7404]], "relaxed_in": "r²SCAN+rVV10", "starting_structure": "a calculated one from the Alexandria database"}, "ground_state": {"method": "r²SCAN+rVV10", "program": "dft", "energy_above_hull_meV_per_atom": 25, "magnetic_order": "none"}, "notes_on_the_results": {"notes": ["By Löwdin's projections, Sn's valence shell holds 1.97 s and 1.69 p electrons, of which the p orbital along the axis of Vzz holds 0.53 electrons, and the two across it 0.58 each on average. These counts move charge from anions to cations, so they compare only between sites with like neighbours, and to about 0.03 electron. In our tests an imbalance of under 0.2 electron followed the gradient poorly. In a few test crystals an s electron was worth about +3.6 mm/s of shift, and a p electron −0.4."]}, "run_times": {"this_property": ["r²SCAN+rVV10 single point with electric field gradients (11 atoms, 135 k-points): 20 s on 16 vCPUs (Intel Xeon).", "r²SCAN+rVV10 single point (11 atoms, 135 k-points): 29 s on 16 vCPUs (Intel Xeon).", "Together these used 13 vCPU-minutes."]}}